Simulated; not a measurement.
{"formula": "HfZr2IrCu2Al3", "space_group": "Amm2", "property": "orbital make-up of the electronic states", "method": {"name": "r²SCAN, with Löwdin's projections of the states", "program": "our DFT code", "known_error": "In our tests on 61 crystals, our DFT code and VASP agreed within 0.05 eV on a centre and 1 point on a share nine times in ten, but another choice of orbitals often changes a share by 10 to 60% of itself, and typically moves a centre by 0.1 eV, or by 0.3 for an early metal's d and 0.7 for a metal's p."}, "notes": ["Our DFT code projects the states on free atoms' orbitals, made orthogonal by Löwdin's method, and our own script averages over energy, so counts and shares are approximate.", "A shell's centre is the mean energy of the middle 80% of its filled states, over all its element's atoms, and its marks are the means around their 10% and 90% points. Its count includes its share of the bonds, so a formally empty shell has one too.", "Energies are from the Fermi level, and states are counted down to −12 eV, or −17 for Hf 5d, Zr 4d and Al 3p. A shell may have gaps between its marks, so its centre is a mean and needn't be a level. Weight in a distant band can pull a mark far out, and the centre too.", "Densities of states are of both spins, and are converged to about 5%, except beside narrow peaks and in dips. Those at the Fermi level are averaged over about 0.1 eV, so beside a steep edge they take in its tail.", "The rest of the states lies in shells that aren't named, such as most elements' outer s, or in no orbital, as between the atoms. Most metals' empty p shells aren't projected on, so their neighbours' counts and shares take in part of that weight.", "These states are calculated without spin–orbit coupling, which would split Hf 5d and Ir 5d."], "structure": {"cell": {"a": 4.072, "b": 11.272, "c": 6.559}, "sites": [["Hf", "2a", 0, 0, 0], ["Zr", "4d", 0, 0.2099, 0.3726], ["Ir", "2a", 0, 0, 0.5868], ["Cu", "4e", 0.5, 0.1647, 0.0811], ["Al", "2b", 0.5, 0, 0.3365], ["Al", "4e", 0.5, 0.1235, 0.7051]], "relaxed_in": "r²SCAN", "starting_structure": "a calculated one from the Open Quantum Materials Database"}, "values": {"filled_shells": {"Hf 5d": {"electrons_per_atom": 3.0, "centre_eV": -2.1, "lower_mark_eV": -5.1, "upper_mark_eV": -0.2}, "Zr 4d": {"electrons_per_atom": 3.1, "centre_eV": -1.91, "lower_mark_eV": -4.9, "upper_mark_eV": -0.2}, "Ir 5d": {"electrons_per_atom": 8.1, "centre_eV": -3.25, "lower_mark_eV": -5.0, "upper_mark_eV": -1.5}, "Cu 3d": {"electrons_per_atom": 9.6, "centre_eV": -3.49, "lower_mark_eV": -4.1, "upper_mark_eV": -2.8}, "Al 3p": {"electrons_per_atom": 2.5, "centre_eV": -2.98, "lower_mark_eV": -6.5, "upper_mark_eV": -0.4}}, "states_at_the_fermi_level_per_eV_per_atom": 0.7, "mean_states_per_eV_per_atom_in_ranges_from_the_fermi_level": {"−1.5 to 0 eV": 0.74, "−0.3 to 0 eV": 0.85, "0 to 0.3 eV": 0.45, "0 to 1.5 eV": 0.43}, "shares_at_the_fermi_level_percent": {"Zr 4d": 37, "Al 3p": 21, "Hf 5d": 19, "Ir 5d": 7, "Cu 3d": 6, "the rest": 10}, "states_at_the_fermi_level_per_eV_per_atom_of_its_element": {"Hf 5d": 1.17, "Zr 4d": 1.17, "Ir 5d": 0.43, "Cu 3d": 0.2, "Al 3p": 0.45}}, "ground_state": {"method": "r²SCAN", "program": "our DFT code", "energy_above_hull_meV_per_atom": 5, "magnetic_order": "none"}, "notes_on_the_results": {"notes": ["Within 1.5 eV of the Fermi level the density of states, per eV and atom and averaged over about 0.1 eV, is highest (0.92) at −0.45 eV. It stays above half of that from −1.33 to +0.13 eV. Within 1.5 eV of the Fermi level it is lowest (0.20) at +0.75 eV."]}, "run_times": {"this_property": ["Our DFT code, r²SCAN single point with density of states (9 atoms, 324 k-points, 2,304-point k-mesh for the density of states): 40 s on 16 vCPUs (AMD EPYC)."]}}